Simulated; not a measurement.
{"formula": "K2CeNb5O15", "space_group": "P4/mbm", "property": "relaxed structure and formation energy", "method": {"name": "r²SCAN+U (U = 1 eV on Ce)", "program": "dft", "known_error": "On oxides and halides of Ce and uranium in our tests, it missed measured formation enthalpies by 0.04 eV per atom on average."}, "notes": ["A learned potential took the relaxation's first steps, and DFT finished it. No distortion of lower symmetry was looked for, except any that an order of spins or orbitals brings, so the crystal may be unstable against one.", "The hull is built from a list of measured and predicted phases of these elements, in the same method. Most of those were relaxed by a learned potential and then loosely by DFT, which in a few left the potential's cell as it was.", "The energies of the metals with a U, and of O₂, F₂ and Cl₂, each have a shift that is fitted to measured formation enthalpies.", "A label such as Nb1 counts that element's sites, in the structure's order.", "The formation energy is relative to bcc K, Ce's fitted energy, bcc Nb and O₂'s fitted energy.", "Our list of phases has no other structure of this formula, so none was compared.", "The electrons with a U may settle in several states, and this is the lowest that a search found in this cell. The moment on Ce is the spin alone, without the orbital moment, which opposes the spin and is usually larger.", "In our tests on UO₂, CeO₂ and CeF₃, the gap in r²SCAN+U was about 1 to 3 eV too narrow (against the measured gaps in Chen and Kaltsoyannis, J. Phys. Chem. C 126, 11426, 2022; Lukens et al., Chemical Science, 2023; and Itoh et al., Journal of Luminescence, 2009).", "r²SCAN+U can choose the wrong magnetic order, or give one to a crystal that really has none."], "caution": "Some of these results are doubtful; see the notes after them.", "structure": {"cell": {"a": 12.607, "c": 3.916}, "sites": [["K", "4g", 0.1708, 0.6708, 0], ["Ce", "2a", 0, 0, 0], ["Nb", "2c", 0, 0.5, 0.5], ["Nb", "8j", 0.0763, 0.214, 0.5], ["O", "2d", 0, 0.5, 0], ["O", "4h", 0.2836, 0.7836, 0.5], ["O", "8i", 0.0791, 0.1925, 0], ["O", "8j", 0.0016, 0.6574, 0.5], ["O", "8j", 0.0602, 0.867, 0.5]], "relaxed_in": "r²SCAN+U (U = 1 eV on Ce)", "before_relaxation": {"source": "a calculated one from the Materials Project", "space_group": "P4/mbm", "cell": {"a": 12.785, "c": 3.971}, "sites": [["K", "4g", 0.1705, 0.6705, 0], ["Ce", "2a", 0, 0, 0], ["Nb", "2c", 0, 0.5, 0.5], ["Nb", "8j", 0.0761, 0.2135, 0.5], ["O", "2d", 0, 0.5, 0], ["O", "4h", 0.2843, 0.7843, 0.5], ["O", "8i", 0.0762, 0.1901, 0], ["O", "8j", 0.0018, 0.6578, 0.5], ["O", "8j", 0.0601, 0.8693, 0.5]]}}, "values": {"formation_energy_eV_per_atom": -3.09, "energy_above_hull_meV_per_atom": 0, "band_gap_eV": 0.58, "gap_is_direct": false, "least_direct_gap_eV": 0.67, "density_g_per_cm3": 4.92, "volume_Å3_per_atom": 13.53, "magnetic_order": "ferromagnetic", "kind_of_order_is_decided_in_this_method": false, "net_moment_μB_per_formula_unit": 1.0, "dimensions_of_bonding": 3, "is_polar": false, "nearest_neighbours_Å": {"Nb–O": 1.9, "Ce–O": 2.62, "K–O": 2.81}, "neighbours": {"K": "9 O at 2.81 to 3.16 Å [4 more O at 3.45 Å]", "Ce": "12 O (4 at 2.62 and 8 at 2.69 Å) [CeO₁₂ cuboctahedron]", "Nb1 and Nb2": "6 O at 1.90 to 2.07 Å [NbO₆ octahedron, angles 80 to 97°]", "O1": "2 Nb at 1.96 Å (180° apart) and 2 K at 3.05 Å", "O2 and O4": "2 Nb at 1.90 to 1.98 Å (143 to 148° apart) and 2 K at 2.81 to 2.90 Å", "O3": "2 Nb at 1.98 Å (164° apart), 1 Ce at 2.62 Å and 1 K at 3.16 Å", "O5": "2 Nb at 2.00 and 2.07 Å (170° apart) and 2 Ce at 2.69 Å"}, "shortest_distances_of_other_pairs_Å": {"Ce–Nb": 3.47, "K–Nb": 3.62, "Nb–Nb": 3.73, "K–K": 3.92, "Ce–Ce": 3.92}, "lowest_mixture_of_other_formulas": [{"formula": "KNb5O13", "space_group": "Pbcm", "share_of_atoms": 0.413, "formation_energy_eV_per_atom": -2.978, "structure_is_from": "the Materials Project"}, {"formula": "KNbO3", "space_group": "R3m", "share_of_atoms": 0.326, "formation_energy_eV_per_atom": -2.866, "structure_is_from": "the Materials Project"}, {"formula": "CeNbO4", "space_group": "C2/c", "share_of_atoms": 0.261, "formation_energy_eV_per_atom": -3.511, "structure_is_from": "the Materials Project"}], "energy_above_that_mixture_meV_per_atom": -10}, "notes_on_the_results": {"notes": ["Another state ties with parallel spins, which are shown by convention.", "Through its 12 O, Ce shares faces with 2 Ce and 8 Nb. Through its 6 O, Nb1 shares corners with 6 Nb (Nb–O–Nb 148 to 180°). Through its 6 O, Nb2 shares faces with 2 Ce, and corners with 6 Nb (Nb–O–Nb 143 to 170°). That count leaves out K.", "The relaxed crystal is itself among the listed phases, one from the Materials Project, and the Materials Project or the COD lists a sample in its space group.", "The magnetic order is undecided, since the lowest states are too close to rank with confidence.", "The gap depends on the order: in r²SCAN+U and on the same k-points, another state, with opposed spins and no net moment, has a gap that is 0.05 eV wider.", "Occupations of the f shells' natural orbitals, out of 1 for each spin, with U = 1 eV on Ce: Ce, majority 0.97, 0.03 × 3, 0.01 × 3 and minority 0.03 × 2, 0.02, 0.01 × 4.", "The band gap is indirect, from A to a point near k = (0.25, 0.25, 0). Both edges of the gap belong to the majority spin. The least direct gap within one spin lies at a point near k = (0.23, 0.23, 0). Here k is in the reciprocal axes of the conventional cell."]}, "run_times": {"relaxation_and_ground_state": ["The learned potential PET-MAD, first guess at the structure, which DFT may not use (46 atoms): 14 s on 4 vCPUs (AMD EPYC).", "r²SCAN+U single point, 5 runs (46 atoms): from 90 s (12 k-points, spin-polarised, light settings) to 12 min (20 k-points, light settings) on 4 vCPUs (Intel Xeon), summing to 22 min.", "r²SCAN+U single point, 10 runs (spin-polarised): from 43 s (46 atoms, 20 k-points, light settings) to 4.9 min (92 atoms, 48 k-points) on 16 vCPUs (Intel Xeon), summing to 22 min.", "r²SCAN+U single point (92 atoms, 48 k-points, spin-polarised): 6.2 min on 32 vCPUs (Intel Xeon).", "r²SCAN+U search for the lowest filling of the orbitals, 2 runs (46 atoms, 4 k-points, spin-polarised, light settings): 32 s to 1.7 min each on 4 vCPUs.", "r²SCAN+U relaxation (46 atoms, 32 k-points, spin-polarised, 9 steps): 7.8 min on 16 vCPUs (Intel Xeon).", "r²SCAN+U single point with band energies, 2 runs (46 atoms, 96 k-points, spin-polarised): 2.1 min (bands at 53 k-points) and 2.9 min (bands at 33 k-points) on 16 vCPUs.", "Together these used 14 vCPU-hours."]}}